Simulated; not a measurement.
{"formula": "C24H31KN4O16", "space_group": "P-1", "property": "Bader charges", "method": {"name": "r²SCAN+rVV10, with Bader's analysis of the density", "program": "our DFT code", "known_error": "In our tests on over 100 crystals, our DFT code's and VASP's mean charges of an element differed by 0.01 e in the median, and by about 0.3 e at most, in perchlorates, where our DFT code's match a calculation with all the electrons."}, "notes": ["Sites are numbered by element in the order of the structure's list, and are given only where an element's atoms differ by 0.05 e or more.", "A Bader charge is not an oxidation state: in a salt it's usually smaller, and in an alloy it also counts how the atoms share the space.", "Our own script averages the atoms' charges, and gives any maximum of the density on a bond between two like atoms of a non-metal or metalloid to those atoms.", "The remaining notes are on the crystal's structure and ground state.", "The gap in r²SCAN+rVV10 is typically 20 to 30% too narrow, by our tests."], "structure": {"cell": {"a": 7.216, "b": 10.307, "c": 10.088, "alpha": 82.68, "beta": 71.61, "gamma": 85.05}, "sites": [["K", "1a", 0, 0, 0], ["C", "2i", 0.0394, 0.2919, 0.6156], ["C", "2i", 0.052, 0.1875, 0.5319], ["C", "2i", 0.1436, 0.722, 0.8007], ["C", "2i", 0.1476, 0.4021, 0.5646], ["C", "2i", 0.1648, 0.3141, 0.0311], ["C", "2i", 0.1796, 0.2053, 0.3915], ["C", "2i", 0.2612, 0.8274, 0.7008], ["C", "2i", 0.2767, 0.41, 0.4299], ["C", "2i", 0.2921, 0.312, 0.3424], ["C", "2i", 0.3527, 0.2433, 0.9579], ["C", "2i", 0.4227, 0.0187, 0.691], ["C", "2i", 0.4827, 0.1041, 0.7785], ["O", "2i", 0.0361, 0.2198, 0.1201], ["O", "2i", 0.0473, 0.9159, 0.4215], ["O", "2i", 0.1266, 0.8197, 0.1732], ["O", "2i", 0.1483, 0.6078, 0.1922], ["O", "2i", 0.311, 0.1606, 0.8695], ["O", "2i", 0.3279, 0.9091, 0.7782], ["O", "2i", 0.3628, 0.6147, 0.4489], ["O", "2i", 0.4595, 0.4883, 0.7265], ["N", "2i", 0.0869, 0.7127, 0.2408], ["N", "2i", 0.4006, 0.5188, 0.3809], ["H", "1b", 0, 0, 0.5], ["H", "2i", 0.0994, 0.3666, 0.9536], ["H", "2i", 0.1161, 0.6487, 0.74], ["H", "2i", 0.1365, 0.4779, 0.6317], ["H", "2i", 0.1919, 0.3865, 0.093], ["H", "2i", 0.1861, 0.1311, 0.323], ["H", "2i", 0.1699, 0.8862, 0.6445], ["H", "2i", 0.2233, 0.6727, 0.8709], ["H", "2i", 0.3228, 0.0751, 0.64], ["H", "2i", 0.3931, 0.3217, 0.2369], ["H", "2i", 0.3852, 0.7831, 0.6228], ["H", "2i", 0.4142, 0.1844, 0.0345], ["H", "2i", 0.4593, 0.3145, 0.8956], ["H", "2i", 0.4269, 0.819, 0.2907], ["H", "2i", 0.4301, 0.9533, 0.1607], ["H", "2i", 0.4476, 0.0137, 0.3914]], "relaxed_in": "r²SCAN+rVV10", "starting_structure": "a measured one from the Crystallography Open Database"}, "values": {"mean_charges_e": {"K": 0.9, "C": 0.37, "O": -0.83, "N": 0.33, "H": 0.07}, "charges_of_unlike_sites_e": {"C1": 0.27, "C2": 0.82, "C3": 0.51, "C4": 0.05, "C5": 0.5, "C6": -0.02, "C7": 0.5, "C8": 0.3, "C9": 0.0, "C10": 0.5, "C11": 0.51, "C12": 0.51, "O1": -1.14, "O2": -1.22, "O3": -0.5, "O4": -0.51, "O5": -1.14, "O6": -1.13, "O7": -0.52, "O8": -0.5, "H1": 0.65, "H2": 0.04, "H3": 0.02, "H4": 0.14, "H5": 0.04, "H6": 0.1, "H7": 0.03, "H8": 0.05, "H9": 0.02, "H10": 0.11, "H11": 0.04, "H12": 0.02, "H13": 0.06, "H14": 0.06, "H15": 0.03, "H16": 0.02}, "mean_basin_volumes_Å3": {"K": 19.3, "C": 8.4, "O": 15.3, "N": 6.9, "H": 6.3}}, "ground_state": {"method": "r²SCAN+rVV10", "program": "our DFT code", "energy_above_hull_meV_per_atom": 407, "magnetic_order": "none"}, "notes_on_the_results": {"notes": ["The basins leave out 2% of the cell, where the density is under 0.001 electrons per bohr³.", "The remaining notes are on the crystal's structure and ground state.", "Its volume ends 8% smaller than in the measured structure from which it began. The calculation leaves out thermal and zero-point expansion."]}, "run_times": {"this_property": ["Our DFT code, r²SCAN+rVV10 single point with Bader charges (76 atoms, 60 k-points): 53 s on 16 vCPUs (AMD EPYC)."]}}